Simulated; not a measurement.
{"formula": "Na2Li3CoO4", "space_group": "Pnnm", "property": "a calculation that gave no result", "of": {"calculation": "magnetocrystalline anisotropy", "settings": {"functional": "r2SCAN", "self-consistent": false}}, "method": {"name": "magnetocrystalline anisotropy, for the crystal as relaxed in r²SCAN+U (U = 2.3 eV on Co)", "program": "dft"}, "notes": ["The remaining notes are on the crystal's structure and ground state.", "In our tests on oxides, the gap in r²SCAN with a U missed measured ones by 0.5 eV on average, and was about as often too wide as too narrow.", "r²SCAN+U can choose the wrong magnetic order, or give one to a crystal that really has none."], "structure": {"cell": {"a": 7.913, "b": 8.1, "c": 6.524}, "sites": [["Na", "4e", 0, 0, 0.2423], ["Na", "4g", 0.2589, 0.2451, 0], ["Li", "4g", 0.2639, 0.9055, 0], ["Li", "8h", 0.0147, 0.3496, 0.2567], ["Co", "4g", 0.2239, 0.6143, 0], ["O", "4g", 0.0444, 0.774, 0], ["O", "4g", 0.4395, 0.7192, 0], ["O", "8h", 0.1962, 0.5141, 0.2499]], "relaxed_in": "r²SCAN+U (U = 2.3 eV on Co)", "starting_structure": "a calculated one from the Materials Project"}, "ground_state": {"method": "r²SCAN+U", "program": "dft", "energy_above_hull_meV_per_atom": 0, "magnetic_order": "antiferromagnetic"}, "notes_on_the_results": {"notes": ["The anisotropy is not settled, since the spins' response to spin–orbit coupling comes out unstable. An unstable response may be the method's fault, or the calculated collinear order may be no minimum."]}, "run_times": {"this_calculation": ["r²SCAN single point with force-theorem magnetic anisotropy, stopped by an error, 3 runs (40 atoms, 36 k-points, spin-polarised): 2.0 to 3.1 min each on 16 vCPUs (AMD EPYC), summing to 7.3 min."]}}